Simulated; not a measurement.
{"formula": "Ta3VFe2", "space_group": "P4/mmm", "property": "electric field gradients and quadrupole couplings", "method": {"name": "r²SCAN", "program": "dft", "known_error": "In our tests on 74 crystals, none a known magnet or with a U, 83 quadrupole couplings lay typically 10% from the measured ones, but small ones can be far off, and in four salts with nearly degenerate d orbitals Fe's Mössbauer splittings were mostly 1.6 to 3 times too large."}, "notes": ["The gradients are for atoms at rest. Vzz is the tensor's principal value of largest size. A coupling is the size of eQVzz/h, for the isotope's tabulated quadrupole moment Q (Stone, IAEA, INDC(NDS)-0833, 2021). A site's number counts its element's sites in the structure's order.", "Spin–orbit coupling is left out, which can move the gradients at and beside Ta. In our tests it moved some heavy elements' by next to nothing, and Bi's in Bi₂Se₃ by over half.", "The gradients are those of the magnetic state, whose order, uneven filling of the orbitals or slight distortion can give a site a gradient or an asymmetry that the structure's symmetry forbids. Where it makes a site's atoms differ, the largest is given. An NQR line leaves out the hyperfine field of that order, which would split it.", "The remaining notes are on the crystal's structure and ground state.", "r²SCAN puts the magnetic metals Cr, Fe and Co too low in energy beside many of their compounds, so one that has been made can seem unstable, most of all where that element is among its competing phases.", "r²SCAN can give a metal moments that are too large, or that the real one lacks, and can choose the wrong order."], "caution": "Some of these results are doubtful; see the notes after them.", "structure": {"cell": {"a": 3.082, "c": 9.347}, "sites": [["Ta", "1a", 0, 0, 0], ["Ta", "2g", 0, 0, 0.3261], ["V", "1d", 0.5, 0.5, 0.5], ["Fe", "2h", 0.5, 0.5, 0.1586]], "relaxed_in": "r²SCAN", "starting_structure": "a calculated one from the Alexandria database"}, "values": {"sites": {"Ta1": {"Vzz_1e21_V_per_m2": 5.07, "asymmetry": 0.0, "isotope": "181Ta", "quadrupole_coupling_size_MHz": 389, "highest_NQR_line_MHz": 83.3}, "Ta2": {"Vzz_1e21_V_per_m2": 0.9, "asymmetry": 0.0, "isotope": "181Ta", "quadrupole_coupling_size_MHz": 69.4, "highest_NQR_line_MHz": 14.9}, "V": {"Vzz_1e21_V_per_m2": 2.79, "asymmetry": 0.0, "Vzz_axis": "along c", "isotope": "51V", "quadrupole_coupling_size_MHz": 3.51, "highest_NQR_line_MHz": 0.752}, "Fe": {"Vzz_1e21_V_per_m2": -2.7, "asymmetry": 0.0}}}, "ground_state": {"method": "r²SCAN", "program": "dft", "energy_above_hull_meV_per_atom": 60, "magnetic_order": "antiferromagnetic"}, "notes_on_the_results": {"notes": ["By Löwdin's projections, V's d orbitals hold 3.97 electrons, and dxy + dx²−y² − (dxz + dyz)/2 − dz² is −0.04, with z along the axis of Vzz. These counts move charge from anions to cations, so they compare only between sites with like neighbours, and to about 0.03 electron. A positive imbalance makes Vzz more positive, but uneven p orbitals, which aren't counted, often outweigh it.", "At Ta1, Ta2 and Fe, a coarser mesh of k-points may change the gradient by up to a quarter, or by 0.04 × 10²¹ V/m² where it is small."]}, "run_times": {"this_property": ["r²SCAN single point with electric field gradients, 2 runs (12 atoms, spin-polarised): 22 s (1,156 k-points) and 45 s (512 k-points) on 16 vCPUs.", "r²SCAN single point (12 atoms, 512 k-points, spin-polarised): 45 s on 16 vCPUs (Intel Xeon).", "Together these used 30 vCPU-minutes."]}}